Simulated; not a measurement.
{"subject": "ZnO with Br on 6.25% of the O sites (2.6×10²¹ cm⁻³)", "series": ["Dopants on 6.25% of the O sites of ZnO (2.6×10²¹ cm⁻³)", "Br on O in ZnO"], "host": {"name": "ZnO", "space_group": "P6_3mc", "conventional_vectors_ang": {"a": [3.235, 0.0, 0.0], "b": [-1.618, 2.802, 0.0], "c": [0.0, 0.0, 5.212]}, "about": "Its lattice was relaxed beforehand in our DFT code, with r²SCAN.", "conduction_edge_at": "Γ", "valence_edge_at": "Γ"}, "cell": {"about": "One neutral dopant in a periodic cell with the undoped lattice, so the dopants form an ordered array, all of them substitutional, with no pairs, clusters or compensating defects. It doesn't show whether so much can be dissolved, or how much of it would be active in a real sample. In particular, one neutral dopant can't form a negative DX centre by taking another's electron.", "formula": "Zn16O15Br", "nearest_dopants_apart_ang": 6.5, "vectors_ang": [[6.471, 0.0, 0.0], [3.235, 5.604, 0.0], [0.0, 0.0, 10.423]]}, "structure": {"method": "r²SCAN in VASP 6.6.1 (our patched build), on a k-mesh of 4×4×4, shifted off Γ, with our own optimiser. PBEsol first relaxed 6 starts with no symmetry in a cell of 72 atoms: the dopant on its site, with its neighbours moved out or in, with a bond broken in either of two ways, and shaken. r²SCAN then relaxed the lowest few there, each with the symmetry that it nearly had, and the best once more with no symmetry and a bond stretched. The lowest, and up to three others that might be lower at this concentration, were then relaxed in this cell. A form with less symmetry is taken only if it's lower by about 0.03 eV. In r²SCAN, a dopant whose valence differs from the replaced atom's began with a moment, and unless one is given lost it, or was lower without it. A hybrid's own relaxation, which wasn't run, might trap a carrier that this leaves free.", "site": "O site, beside 4 Zn", "point_group": "3m", "keeps_the_site's_symmetry": true, "dopant's_move_ang": 0.17, "bonds_ang": ["Zn 2.381", "Zn 2.381", "Zn 2.381", "Zn 2.497"], "the_replaced_atom's_bonds_ang": ["Zn 1.971", "Zn 1.971", "Zn 1.971", "Zn 1.978"], "atoms_near_the_dopant_ang": ["Br 0.000 0.000 0.000", "Zn -1.872 -1.081 0.999", "Zn 0.000 2.161 0.999", "Zn 1.872 -1.081 0.999", "Zn 0.000 0.000 -2.497", "O -1.669 -0.964 -2.527", "O 0.000 1.927 -2.527", "O 1.669 -0.964 -2.527"]}, "lattice_strain": {"method": "r²SCAN in VASP 6.6.1 (our patched build): the doped cell's stress, less the undoped cell's and corrected for the plane waves' cutoff and the forces left on its atoms, over the host's stiffness. This is the strain that would free the cell, to first order, averaged over the dopant's orientations. It includes the free carriers' own effect. The bands below are at the undoped lattice, and the gap's further change is the undoped host's under this strain, in r²SCAN.", "known_error": "Against measured lattices, for 17 dopants in Si, Ge, diamond, GaAs, GaSb and two oxides, the median error in the strain over the dopants' density was 0.25 Å³, or 9%, with every sign right, which passed our check. In those oxides, Nb's in SrTiO₃ was 1% too large, and Sn's in In₂O₃ 37% too small. It has no layered host.", "mean_linear_strain_percent": 1.711, "by_axis_percent": {"across c": 1.499, "along c": 2.134}, "linear_strain_over_the_dopants'_density_ang3": 6.47, "gap's_further_change_eV": -0.084}, "bands": {"method": "Each method is a self-consistent run in VASP 6.6.1 (our patched build) on the structure above, with a Gaussian smearing of 0.08 eV and no spin–orbit coupling. Our own script unfolds its orbitals by projecting them on the host's Bloch states. A doped cell's band edge is where most of the weight of the host's edge state has gone, so the dopant's own states may lie in the gap beyond it. Where the dopant splits degenerate states, an edge or valley is the mean of those that fold onto one k-point of the cell. Changes are from the same cell with no dopant, and an edge's own shift is against the mean potential at the cores of the host's atoms beyond the dopant's neighbours. A share on an atom is that of the weight within all the atoms' spheres. Carriers count as free where over half of their orbital (or 35%, if that gives a whole number of them) lies on the host's few states nearest the edge, or nearly all on its nearest dozen, and the edge itself holds some. Two filled orbitals that share one such state evenly count as one. The plane waves reach 430 eV, with the PAW files Br_GW, O_GW and Zn_GW. The undoped host's Fermi surface for that many carriers comes from fine k-meshes of its primitive cell, in the same method, at 0 K, and gives the rigid bands' values. The unfolded band's shift and slope at one pair of k-points then give the values with the dopant, and those with the same carriers in a uniform background in its place. Those points lie away from the array's Bragg planes, on HSE06's surface for the nearest of 0.5, 1, 2 or 3 carriers in the cell. An ordered array also slows an orbital just by mixing in the host's states that it folds nearby, as a random alloy wouldn't. So the slope is divided by that which the same mixture of up to 14 of the nearest would have in the rigid bands. The Fermi level and the edges keep the array's repulsion between those states, except among nearly level ones, whose mean is taken. The optical mass is ne²/ε₀ωp², with ωp unscreened, so a measured plasma edge lies lower by about √ε∞. It has no enhancement by phonons. None of these functionals has the carriers' dynamical screening, which narrows a real doped crystal's gap, and only the hybrid has part of their exchange. The absorption edge is the lowest vertical transition that the carriers don't block, whether or not it's allowed, with no excitons or band tails. The band that holds no carriers is taken to shift as its edge does. The array folds host states near the conduction edge onto each other, and the dopant's self-consistent potential mixes them. The scattering potential is the root-mean-square matrix element between those that first become nearly level, about 1.05 eV from the edge and 0.60 Å⁻¹ apart, times the cell's volume. Where a second band is nearly level at the same wavevector, the mean includes the element with it too, which may be zero by symmetry. In the Born approximation the rate of scattering between them goes as its square. It isn't a mobility, and says nothing of scattering between other states. It's left out where the dopant mixes them strongly with further levels.", "known_error": "The masses missed our check against measured plasma energies: for 10 pairs of host and dopant, HSE06's median error was 32%, and the meta-GGAs' 19 to 34%. In HSE06, Mo in In₂O₃ got no mass, and counts as a miss. P in Ge was within 1%, Sn in In₂O₃ about 10% too light, C in GaAs 45% too heavy, and Nb in SrTiO₃ 65% too light. Two labs' masses for Al in ZnO themselves differ by a factor of 1.8. The rise of the absorption edge, or of the Fermi level over the valence edge, missed our check: for 10 donors in oxides and GaN, HSE06's was always above the measured one, by a median of 0.24 eV, or 82%, and the meta-GGAs' by 0.23 to 0.29 eV. It had the right order in 39 of the 41 pairs of one lab's samples that differ by over 0.05 eV. The gap's narrowing by carriers missed our check: for Si in β-Ga₂O₃ and Zn in GaAs, HSE06 gave only about 12% of that inferred from measurements, and the meta-GGAs about 5%. In our tests on F in ZnO and Al in Si, a cutoff of 620 eV with finer grids moved the meta-GGAs' change of gap, Fermi level and mass by at most 1%. For Al in 54 atoms of Si, a finer k-mesh moved HSE06's by 3%, 1% and under 1%. The array's shape matters. For 147 dopants in two shapes of cell, scaled to one concentration, r²SCAN's change of gap differed by a median of 0.012 eV (28% of it), and for one in ten by over 0.04 eV, or more than its own size. Between two shapes of cell, for 120 donors and acceptors in r²SCAN, the dopant's effect on the Fermi level differed by a median of 0.006 eV (2% of its depth), and for one in ten by over 0.04 eV (9%). Its effect on the mass differed by under 4% of the mass for nine in ten.", "HSE06, a screened hybrid": {"k_mesh": "3×3×3, through Γ", "spin": "It was run without spin.", "outcome": "Each dopant gives 1 free electron to the host's conduction band, or 2.6×10²¹ cm⁻³.", "undoped_gap_eV": 2.514, "gap_change_eV": -0.253, "conduction_edge": {"shift_eV": -0.259, "weight_kept_percent": 92, "on_the_dopant_percent": 1.7}, "valence_edge": {"shift_eV": -0.006, "weight_kept_percent": 84, "on_the_dopant_percent": 1.6}, "free_electrons": {"with_the_dopant": {"fermi_level_above_the_conduction_edge_eV": 1.765, "fermi_level_above_the_valence_edge_eV": 4.025, "absorption_edge's_rise_eV": 1.747, "optical_mass_in_electron_masses": 0.536, "unscreened_plasma_energy_eV": 2.61}, "undoped_in_a_uniform_background": {"gap_change_eV": -0.273, "fermi_level_above_the_conduction_edge_eV": 1.854, "absorption_edge's_rise_eV": 1.816, "optical_mass_in_electron_masses": 0.53, "unscreened_plasma_energy_eV": 2.62}, "undoped_with_rigid_bands": {"fermi_level_above_the_conduction_edge_eV": 1.76, "absorption_edge's_rise_eV": 1.995, "optical_mass_in_electron_masses": 0.55, "optical_mass_by_axis": {"across c": 0.557, "along c": 0.537}, "unscreened_plasma_energy_eV": 2.57, "states_at_the_fermi_level_per_eV_cm3": 3.1e+21}}, "band_at_the_fermi_surface": {"slope_over_the_undoped_band's": 1.03, "with_only_the_seven_nearest_put_down_to_the_array": 1.0, "with_the_array's_own_slowing": 0.94, "weight_kept_percent": 84, "on_the_dopant_percent": 2.0, "mostly_in_its_shell": "p", "on_the_replaced_atom_when_undoped_percent": 3.6}, "scattering_potential_for_electrons_eV_ang3": 89.0, "notes": ["The dopant's effect on the Fermi level's depth is uncertain, as another method's note shows."]}, "r²SCAN, a meta-GGA": {"k_mesh": "6×6×6, shifted off Γ", "spin": "It was run without spin.", "outcome": "Each dopant gives 1 free electron to the host's conduction band, or 2.6×10²¹ cm⁻³.", "undoped_gap_eV": 1.232, "gap_change_eV": -0.035, "conduction_edge": {"shift_eV": -0.023, "weight_kept_percent": 92, "on_the_dopant_percent": 1.6}, "valence_edge": {"shift_eV": 0.012, "weight_kept_percent": 81, "on_the_dopant_percent": 0.8}, "free_electrons": {"with_the_dopant": {"fermi_level_above_the_conduction_edge_eV": 1.705, "fermi_level_above_the_valence_edge_eV": 2.902, "absorption_edge's_rise_eV": 1.895, "optical_mass_in_electron_masses": 0.591, "unscreened_plasma_energy_eV": 2.49}, "undoped_in_a_uniform_background": {"gap_change_eV": -0.057, "fermi_level_above_the_conduction_edge_eV": 1.785, "absorption_edge's_rise_eV": 1.954, "optical_mass_in_electron_masses": 0.583, "unscreened_plasma_energy_eV": 2.5}, "undoped_with_rigid_bands": {"fermi_level_above_the_conduction_edge_eV": 1.769, "absorption_edge's_rise_eV": 1.994, "optical_mass_in_electron_masses": 0.584, "optical_mass_by_axis": {"across c": 0.592, "along c": 0.57}, "unscreened_plasma_energy_eV": 2.5, "states_at_the_fermi_level_per_eV_cm3": 3.3e+21}, "rigid_bands'_change_with_spin_orbit_coupling": {"fermi_level's_depth_eV": 0.0, "optical_mass_percent": 0}}, "band_at_the_fermi_surface": {"slope_over_the_undoped_band's": 0.99, "with_only_the_seven_nearest_put_down_to_the_array": 0.97, "with_the_array's_own_slowing": 0.91, "weight_kept_percent": 85, "on_the_dopant_percent": 2.0, "mostly_in_its_shell": "p", "on_the_replaced_atom_when_undoped_percent": 3.7}, "scattering_potential_for_electrons_eV_ang3": 65.0, "notes": ["The dopant's effect on the Fermi level's depth is uncertain. Against the uniform background it's -0.08 eV by the sampled k-points, but -0.04 eV by the two cells' own k-meshes, of a depth of 1.71 eV."]}, "TASK, a meta-GGA made for band gaps": {"k_mesh": "6×6×6, shifted off Γ", "spin": "It was run without spin.", "outcome": "Each dopant gives 1 free electron to the host's conduction band, or 2.6×10²¹ cm⁻³.", "undoped_gap_eV": 2.068, "gap_change_eV": -0.158, "conduction_edge": {"shift_eV": -0.146, "weight_kept_percent": 90, "on_the_dopant_percent": 1.5}, "valence_edge": {"shift_eV": 0.012, "weight_kept_percent": 82, "on_the_dopant_percent": 0.7}, "free_electrons": {"with_the_dopant": {"fermi_level_above_the_conduction_edge_eV": 1.625, "fermi_level_above_the_valence_edge_eV": 3.535, "absorption_edge's_rise_eV": 1.698, "optical_mass_in_electron_masses": 0.569, "unscreened_plasma_energy_eV": 2.53}, "undoped_in_a_uniform_background": {"gap_change_eV": -0.145, "fermi_level_above_the_conduction_edge_eV": 1.741, "absorption_edge's_rise_eV": 1.827, "optical_mass_in_electron_masses": 0.556, "unscreened_plasma_energy_eV": 2.56}, "undoped_with_rigid_bands": {"fermi_level_above_the_conduction_edge_eV": 1.711, "absorption_edge's_rise_eV": 1.943, "optical_mass_in_electron_masses": 0.559, "optical_mass_by_axis": {"across c": 0.567, "along c": 0.545}, "unscreened_plasma_energy_eV": 2.55, "states_at_the_fermi_level_per_eV_cm3": 3.2e+21}}, "band_at_the_fermi_surface": {"slope_over_the_undoped_band's": 0.98, "with_only_the_seven_nearest_put_down_to_the_array": 0.95, "with_the_array's_own_slowing": 0.87, "weight_kept_percent": 80, "on_the_dopant_percent": 1.7, "mostly_in_its_shell": "p", "on_the_replaced_atom_when_undoped_percent": 3.6}, "scattering_potential_for_electrons_eV_ang3": 88.0, "notes": ["The dopant's effect on the Fermi level's depth is uncertain. Against the uniform background it's -0.12 eV by the sampled k-points, but -0.05 eV by the two cells' own k-meshes, of a depth of 1.62 eV."]}, "LAK, a meta-GGA made for gaps and bonding": {"k_mesh": "6×6×6, shifted off Γ", "spin": "It was run without spin.", "outcome": "Each dopant gives 1 free electron to the host's conduction band, or 2.6×10²¹ cm⁻³.", "undoped_gap_eV": 1.464, "gap_change_eV": -0.013, "conduction_edge": {"shift_eV": -0.003, "weight_kept_percent": 92, "on_the_dopant_percent": 1.6}, "valence_edge": {"shift_eV": 0.009, "weight_kept_percent": 80, "on_the_dopant_percent": 0.6}, "free_electrons": {"with_the_dopant": {"fermi_level_above_the_conduction_edge_eV": 1.661, "fermi_level_above_the_valence_edge_eV": 3.113, "absorption_edge's_rise_eV": 1.873, "optical_mass_in_electron_masses": 0.586, "unscreened_plasma_energy_eV": 2.49}, "undoped_in_a_uniform_background": {"gap_change_eV": -0.026, "fermi_level_above_the_conduction_edge_eV": 1.746, "absorption_edge's_rise_eV": 1.945, "optical_mass_in_electron_masses": 0.578, "unscreened_plasma_energy_eV": 2.51}, "undoped_with_rigid_bands": {"fermi_level_above_the_conduction_edge_eV": 1.737, "absorption_edge's_rise_eV": 1.962, "optical_mass_in_electron_masses": 0.579, "optical_mass_by_axis": {"across c": 0.585, "along c": 0.567}, "unscreened_plasma_energy_eV": 2.51, "states_at_the_fermi_level_per_eV_cm3": 3.3e+21}}, "band_at_the_fermi_surface": {"slope_over_the_undoped_band's": 0.99, "with_only_the_seven_nearest_put_down_to_the_array": 0.96, "with_the_array's_own_slowing": 0.9, "weight_kept_percent": 84, "on_the_dopant_percent": 1.9, "mostly_in_its_shell": "p", "on_the_replaced_atom_when_undoped_percent": 3.5}, "scattering_potential_for_electrons_eV_ang3": 70.0, "notes": ["The dopant's effect on the Fermi level's depth is uncertain. Against the uniform background it's -0.09 eV by the sampled k-points, but -0.04 eV by the two cells' own k-meshes, of a depth of 1.66 eV."]}, "agreement": "The methods agree on the number of free carriers. At the undoped lattice the gap narrows in HSE06, r²SCAN, TASK and LAK. Against the rigid bands', the optical mass changes by no more than 8% in HSE06, r²SCAN, TASK and LAK."}, "run_times": ["PBEsol relaxation of a doped cell in VASP, 6 runs (72 atoms): 606 to 1,198 s each on 8 vCPUs (AMD EPYC).", "r²SCAN relaxation of a doped cell in VASP, 2 runs (72 atoms): 2,019 to 2,676 s each on 32 vCPUs (AMD EPYC).", "r²SCAN relaxation of a doped cell in VASP (32 atoms): 509 s on 16 vCPUs (AMD EPYC).", "r²SCAN bands of the doped cell in VASP (32 atoms): 635 s on 16 vCPUs (Intel Xeon).", "r²SCAN stress of the doped cell in VASP (32 atoms): 995 s on 16 vCPUs (AMD EPYC).", "r²SCAN stress of the undoped cell in VASP (32 atoms): 1,227 s on 16 vCPUs (AMD EPYC).", "r²SCAN bands of the undoped cell in VASP (32 atoms): 494 s on 16 vCPUs (AMD EPYC).", "r²SCAN bands of the undoped cell with carriers in a uniform background in VASP (32 atoms): 445 s on 16 vCPUs (AMD EPYC).", "TASK bands of the doped cell in VASP (32 atoms): 599 s on 16 vCPUs (AMD EPYC).", "TASK bands of the undoped cell in VASP (32 atoms): 482 s on 16 vCPUs (AMD EPYC).", "TASK bands of the undoped cell with carriers in a uniform background in VASP (32 atoms): 405 s on 16 vCPUs (Intel Xeon).", "LAK bands of the doped cell in VASP (32 atoms): 507 s on 16 vCPUs (Intel Xeon).", "LAK bands of the undoped cell in VASP (32 atoms): 256 s on 16 vCPUs (AMD EPYC).", "LAK bands of the undoped cell with carriers in a uniform background in VASP (32 atoms): 278 s on 16 vCPUs (AMD EPYC).", "HSE06 bands of the doped cell in VASP (32 atoms): 2,473 s on 32 vCPUs (AMD EPYC).", "HSE06 bands of the undoped cell in VASP (32 atoms): 2,194 s on 32 vCPUs (Intel Xeon).", "HSE06 bands of the undoped cell with carriers in a uniform background in VASP (32 atoms): 1,983 s on 32 vCPUs (AMD EPYC)."]}